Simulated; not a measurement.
{"formula": "Y3RhIr2Zn3", "space_group": "P-62m", "property": "Bader charges", "method": {"name": "r²SCAN, with Bader's analysis of the density", "program": "our DFT code", "known_error": "In our tests on over 100 crystals, our DFT code's and VASP's mean charges of an element differed by 0.01 e in the median, and by about 0.3 e at most, in perchlorates, where our DFT code's match a calculation with all the electrons."}, "notes": ["A Bader charge is not an oxidation state: in a salt it's usually smaller, and in an alloy it also counts how the atoms share the space.", "Our own script averages the atoms' charges, and gives any maximum of the density on a bond between two like atoms of a non-metal or metalloid to those atoms.", "Electrons between the atoms, as in an electride, count as an atom's unless the density has a maximum there.", "The values leave out spin–orbit coupling."], "structure": {"cell": {"a": 7.076, "c": 3.905}, "sites": [["Y", "3f", 0.4075, 0, 0], ["Rh", "1a", 0, 0, 0], ["Ir", "2d", "1/3", "2/3", 0.5], ["Zn", "3g", 0.7548, 0, 0.5]], "relaxed_in": "r²SCAN", "starting_structure": "a calculated one from the Open Quantum Materials Database"}, "values": {"mean_charges_e": {"Y": 1.7, "Rh": -1.28, "Ir": -1.9, "Zn": -0.01}, "mean_basin_volumes_Å3": {"Y": 14.7, "Rh": 22.4, "Ir": 27.7, "Zn": 15.9}}, "ground_state": {"method": "r²SCAN", "program": "our DFT code", "energy_above_hull_meV_per_atom": 7, "magnetic_order": "none"}, "run_times": {"this_property": ["Our DFT code, r²SCAN single point with Bader charges (9 atoms, 637 k-points): 33 s on 4 vCPUs (AMD EPYC)."]}}